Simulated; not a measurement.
{"formula": "CdSnAs2", "space_group": "I-42d", "property": "the electronic and static permittivities, Born charges and optical vibrations at Γ", "method": {"name": "the dielectric response, starting from the crystal as relaxed in r²SCANh", "program": "our DFT code", "as_run": ["Our DFT code calculated the response to a field and the vibrations at Γ by perturbation theory in r²SCANh, for the relaxed crystal. The force constants come from a coarser k-mesh than usual, on which soft polar vibrations come out too soft."], "in_general": "Perturbation theory gives the electronic permittivity and, except in most magnets, the Born charges. Where it can't take the ground state's functional, another stands in. Harmonic vibrations give the ions' part. Against measurements, r²SCAN's electronic permittivity was typically 5% off (HSE06's 2%), at worst 31% high or 66% low, and the top frequency 3%. Across 120 crystals, r²SCAN's static permittivity was typically 4% off below 20, and 21% above. Our DFT code gives the electrons' response and force constants. A repeat uses VASP. Our own scripts take slopes where runs give only forces or Berry phases, impose symmetry and sum rules, find the modes, and apply Gonze and Lee's formulas."}, "caution": "Some of these results are doubtful; see the notes after them.", "structure": {"cell": {"a": 6.127, "c": 11.985}, "sites": [["Cd", "4a", 0, 0, 0], ["Sn", "4b", 0, 0, 0.5], ["As", "8d", 0.2554, 0.25, 0.125]], "relaxed_in": "r²SCANh", "starting_structure": "a calculated one from the Materials Project"}, "values": {"electronic_permittivity": null, "static_permittivity": null, "refractive_index": null, "birefringence": null, "lowest_optical_vibration_at_Γ_in_cm⁻¹": null, "highest_vibration_at_Γ_without_the_longitudinal_shift_in_cm⁻¹": null, "highest_vibration_at_Γ_with_the_longitudinal_shift_in_cm⁻¹": null}, "notes_on_the_results": {"notes": ["Our DFT code calculated the response to a field and the vibrations at Γ by perturbation theory in r²SCANh, for the relaxed crystal. The force constants come from a coarser k-mesh than usual, on which soft polar vibrations come out too soft.", "This tool's values are printed only as calculated, and are too unsure to count as results. The response to a field didn't converge with the k-points of our usual mesh, and no finer one was run.", "Electronic permittivity ε∞, with the ions held: 11.64 in the plane of a and b and 13.32 along c, with a mean of 12.20. Well below the gap and above the vibrations, the mean gives a refractive index of 3.493, and the birefringence is 0.239, with the higher index for a field along c.", "Born charges in e, as means over directions: Cd +2.47, Sn +2.33, As −2.40.", "Static permittivity, with the ions free and the cell held: 14.5 in the plane of a and b and 16.1 along c, with a mean of 15.1. Of the 2.86 that the ions add to the mean, 0.67 comes from the vibration at 196 cm⁻¹ (kinetic energy 70% As and 25% Cd), 0.54 from that at 219 cm⁻¹ (60% As and 36% Sn) and 0.50 from that at 228 cm⁻¹ (64% As and 36% Sn). The lowest vibration that adds 0.1 or more is at 137 cm⁻¹ (57% Cd and 36% Sn), and adds 0.36. The polar vibrations' mean frequency, weighted by what each adds and taken over inverse squares, is 182 cm⁻¹. That leaves out those under 79 cm⁻¹, which together add only 0.08.", "Optical vibrations at Γ, without the longitudinal shift, in cm⁻¹: 46* (×2), 61*, 67, 79* (×2), 137* (×2), 164, 178, 183, 192* (×2), 196*, 197, 219* (×2), 224, 228* (×2), 233*. Those marked * are infrared-active. The lowest one's kinetic energy is 60% Cd, 29% As and 12% Sn, and the highest one's 70% As and 30% Sn. With the field that a long polar wave brings, the highest frequency in any direction is 241 cm⁻¹, and that vibration's kinetic energy is 59% As and 37% Sn."], "on_the_method": {"caveats": ["This tool's values are printed only as calculated, and are too unsure to count as results."]}}, "run_times": {"this_calculation": ["Our DFT code, r²SCANh DFPT Γ-point phonons with their ground state (8 atoms, 3×3×3 k-mesh): 18 min on 16 vCPUs (Intel Xeon).", "Our DFT code, r²SCANh single point (8 atoms, 32 k-points): 26 s on 16 vCPUs (AMD EPYC).", "Our DFT code, r²SCANh DFPT permittivity and Born charges with their ground state (8 atoms, 32 k-points): 4.8 min on 16 vCPUs (AMD EPYC).", "Together these used 6.3 vCPU-hours."]}}